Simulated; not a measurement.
{"formula": "Fr4BiSbCl12", "space_group": "P4/mmm", "property": "relaxed structure and formation energy", "method": {"name": "r²SCAN+rVV10", "program": "dft", "known_error": "On compounds with a large volume per atom in our tests, it missed measured formation enthalpies by 0.06 eV per atom and volumes by 1.7% on average."}, "notes": ["A learned potential took the relaxation's first steps, and DFT finished it. No distortion of lower symmetry was looked for, except any that an order of spins or orbitals brings, so the crystal may be unstable against one.", "The values with spin–orbit coupling rest on a further run, with no atom moved. All the others leave it out. In our tests on four compounds of Pb, formation energies lay 0.12 eV per atom below measured enthalpies on average without the coupling, and 0.03 below with it.", "The hull is built from a list of measured and predicted phases of these elements, in the same method. Most of those were relaxed by a learned potential and then loosely by DFT, which in a few left the potential's cell as it was.", "A label such as Cl1 counts that element's sites, in the structure's order.", "Nearly all the compounds of Fr from which the hull is built are copies of like elements' compounds, so a missing competing phase is likelier than usual.", "Francium has no stable isotope, so this crystal is radioactive."], "caution": "Some of these results are doubtful; see the notes after them.", "values": {"formation_energy_eV_per_atom": -1.706, "energy_above_hull_meV_per_atom": 0, "band_gap_eV": 0.64, "density_g_per_cm3": 4.72, "volume_Å3_per_atom": 32.24, "magnetic_order": "none", "formation_energy_with_spin_orbit_eV_per_atom": -1.679, "band_gap_with_spin_orbit_eV": 0.61, "dimensions_of_bonding": 3, "is_polar": false, "nearest_neighbours_Å": {"Sb–Cl": 2.39, "Bi–Cl": 2.71, "Fr–Cl": 3.58}, "neighbours": {"Fr": "12 Cl (4 at 3.58, 4 at 3.77 and 4 at 3.82 Å) [FrCl₁₂ cuboctahedron]", "Bi": "6 Cl (4 at 2.71 and 2 at 2.73 Å) [BiCl₆ octahedron]", "Sb": "6 Cl (2 at 2.39 and 4 at 2.41 Å) [SbCl₆ octahedron]", "Cl1 and Cl3": "1 Bi at 2.71 to 2.73 Å and 4 Fr at 3.58 to 3.77 Å", "Cl2 and Cl4": "1 Sb at 2.39 to 2.41 Å and 4 Fr at 3.77 to 3.82 Å"}, "lowest_mixture_of_other_formulas": [{"formula": "Fr3BiCl6", "space_group": "C2/c", "share_of_atoms": 0.556, "formation_energy_eV_per_atom": -1.934, "structure_is_by_analogy": true}, {"formula": "FrSbCl6", "space_group": "C2/c", "share_of_atoms": 0.444, "formation_energy_eV_per_atom": -1.378, "structure_is_by_analogy": true}], "energy_above_that_mixture_meV_per_atom": -18}, "structure": {"cell": {"a": 7.519, "c": 10.264}, "sites": [["Fr", "4i", 0, 0.5, 0.2339], ["Bi", "1a", 0, 0, 0], ["Sb", "1d", 0.5, 0.5, 0.5], ["Cl", "2g", 0, 0, 0.2656], ["Cl", "2h", 0.5, 0.5, 0.2669], ["Cl", "4j", 0.2545, 0.2545, 0], ["Cl", "4k", 0.2738, 0.2738, 0.5]], "relaxed_in": "r²SCAN+rVV10", "before_relaxation": {"source": "a guess, made by putting other elements into another crystal's structure, with its cell estimated from like compounds, by learned potentials and a fit to DFT's volumes", "space_group": "P4/mmm", "cell": {"a": 7.621, "c": 10.55}, "sites": [["Fr", "4i", 0, 0.5, 0.229], ["Bi", "1a", 0, 0, 0], ["Sb", "1d", 0.5, 0.5, 0.5], ["Cl", "2g", 0, 0, 0.2625], ["Cl", "2h", 0.5, 0.5, 0.27], ["Cl", "4j", 0.2547, 0.2547, 0], ["Cl", "4k", 0.274, 0.274, 0.5]]}}, "notes_on_the_results": {"notes": ["The formation energy is relative to bcc Fr (a calculated form, as the solid has never been made), rhombohedral Bi, rhombohedral Sb and Cl₂ molecules.", "Another structure of this formula, one built by analogy with a form of Cs₄BiSbCl₁₂, in space group I4_1/amd, lies 1 meV per atom below the crystal, which counts as a tie, and has nearly the same volume.", "The relaxed crystal is itself among the listed phases, one built by analogy with a form of Cs₄BiSbCl₁₂.", "No moments survive from a start with parallel spins.", "Whether the band gap is direct is left open, since the calculated cell is nearly 4 copies of a smaller one, whose bands it folds together.", "Spin–orbit coupling changes the gap by at most a third, and on average narrows the direct gaps by under a third of the least one, so the bands are taken not to be inverted by it.", "Spin–orbit coupling narrows the gap in r²SCAN+rVV10 little, if at all. In our tests on such compounds of Pb, Bi or Po, that gap was typically 20 to 30% narrower than HSE06's, which may itself be too wide."]}, "run_times": {"relaxation_and_ground_state": ["The learned potential PET-MAD, first guess at the structure, which DFT may not use (18 atoms): 17 s on 4 vCPUs (Intel Xeon).", "r²SCAN+rVV10 single point, 3 runs (18 atoms): from 53 s (64 k-points) to 1.9 min (3×3×3 k-mesh, spin-polarised) on 4 vCPUs (Intel Xeon), summing to 3.7 min.", "r²SCAN+rVV10 relaxation (18 atoms, 36 k-points, 7 steps): 1.7 min on 16 vCPUs (Intel Xeon).", "r²SCAN+rVV10 single point with band energies, 2 runs (18 atoms, 36 k-points): 20 s (bands at 20 k-points) and 45 s (bands at 43 k-points) on 16 vCPUs (Intel Xeon).", "r²SCAN+rVV10 single point with band energies (18 atoms, 36 k-points, bands at 7 k-points): 63 s on 4 vCPUs (Intel Xeon).", "r²SCAN+rVV10+SOC single point with band energies, 2 runs (18 atoms, 36 k-points): 4.1 min (bands at 11 k-points) and 19 min (with a search for the band edges over many further k-points) on 16 vCPUs (Intel Xeon).", "Together these used 7.2 vCPU-hours."]}}